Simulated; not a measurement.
{"formula": "YSb3O9", "space_group": "Cmcm", "property": "refractive index and optical absorption", "method": {"name": "r²SCAN by independent particles, moved to HSE06's gap, without excitons, local fields, phonons or spin–orbit coupling", "program": "dft", "known_error": "In our tests on 54 crystals with direct gaps over 1.2 eV, it missed the refractive index measured below the gap by 3% on average, while Abbe numbers were about a quarter too high, and absorption near the edge was often only half the measured."}, "notes": ["If p, d or f levels of Sb form a band edge, spin–orbit coupling mixes them, which can brighten a weak or forbidden transition, though not one that parity forbids.", "The onsets share the error of HSE06's gap. In our tests on 31 oxides and halides of Zn, Cd, Ga, In, Ge, Sn or Sb, HSE06's gap was nearly always narrower than the measured one, by 0.55 eV on average.", "The remaining notes are on the crystal's structure and ground state.", "The gap in r²SCAN is typically 20 to 30% too narrow, by our tests."], "values": {"refractive_index_at_long_wavelengths": 1.91, "electronic_permittivity": 3.65, "refractive_index_at_589_nm": 1.94, "refractive_index_at_589_nm_by_polarisation": {"along a": 1.9, "along b": 1.96, "along c": 1.98}, "birefringence_at_long_wavelengths": 0.079, "birefringence_at_589_nm": 0.08, "abbe_number": 37, "onset_of_direct_absorption_at_1_per_μm_eV": 4.4, "onset_above_band_gap_eV": 0.86, "onset_of_direct_absorption_at_10_per_μm_eV": 5.13, "direct_absorption_at_589_nm_per_μm": 0, "efficiency_of_an_ideal_solar_cell_0.5_μm_thick_by_direct_absorption_percent": 0.0}, "structure": {"cell": {"a": 6.545, "b": 8.787, "c": 11.465}, "sites": [["Y", "4c", 0, 0.253, 0.25], ["Sb", "4a", 0, 0, 0], ["Sb", "8f", 0, 0.3769, 0.593], ["O", "4c", 0, 0.5472, 0.25], ["O", "8f", 0, 0.1613, 0.6201], ["O", "8f", 0, 0.3932, 0.076], ["O", "16h", 0.194, 0.1161, 0.1031]], "relaxed_in": "r²SCAN", "starting_structure": "a guess, made by putting other elements into another crystal's structure, and relaxing or resizing it with learned potentials"}, "ground_state": {"method": "r²SCAN", "program": "dft", "energy_above_hull_meV_per_atom": 26, "magnetic_order": "none"}, "notes_on_the_results": {"notes": ["Every transition is moved up by 1.08 eV, which makes the least direct gap 3.54 eV, as in HSE06. That is also its band gap.", "The transition across r²SCAN's least direct gap, at Γ, is forbidden or nearly so: its Kane energy 2|p|²/m is under 0.01 eV. The first transition at that point whose mean Kane energy is 1 eV or more lies 0.86 eV higher.", "Direct absorption that is under 1 per μm, but can still matter in a thick piece, begins at the least direct gap of 3.54 eV.", "The polarisations' onsets lie close together: their spread, from where one reaches 1 per μm to where all do, is 0.06 eV.", "Up to 11 eV, the mean ε₂, smoothed by 0.1 eV, has a peak of 4.0 at 8.2 eV.", "The remaining notes are on the crystal's structure and ground state.", "The crystal lies 26 meV per atom above another structure of this formula, one built by analogy with a form of YTa₃O₉, in space group P2_1/m."]}, "run_times": {"this_property": ["HSE06 single point with band energies (26 atoms, 30 k-points, bands at 4 k-points): 29 s on 16 vCPUs (AMD EPYC).", "r²SCAN single point with independent-particle optics (26 atoms, 75 k-points, 194 bands, k·p interpolation between the k-points): 1.7 min on 4 vCPUs (AMD EPYC).", "r²SCAN single point with independent-particle optics (26 atoms, 75 k-points, 1 k-point for the optics, 47 empty bands): 33 s on 4 vCPUs (AMD EPYC).", "Together these used 17 vCPU-minutes."]}}